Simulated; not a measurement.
{"material": "Nb₃Ga on ZnS(110)", "family": "metallic compounds on III–V and II–VI semiconductors", "design": {"semiconductor": "ZnS", "face": "(110)", "contact": "Nb3Ga"}, "name": "Nb₃Ga on ZnS(110)", "semiconductor": "ZnS", "semiconductor_face": "(110)", "contact": "Nb3Ga", "contact_structure": "relaxed from COD 1522559", "contact_space_group": "Pm-3n", "spin": "none, so any magnetic order is left out", "terminating_element": null, "segregated_element": null, "method": "Periodic cells of alternating semiconductor and contact, each with two interfaces and its own orientation of the contact, which takes the strain. The learned potential PET-MAD chose each cell's endings and arrangement. Our DFT code then relaxed all but the semiconductor's middle in r²SCAN (PAW, 480 eV). A barrier joins r²SCAN's Fermi level to the bulk's HSE06 band edges through the electrostatic potential in that middle, with spin–orbit coupling in the valence edge. It and the interface energy are means of the cell's two interfaces. The interface energy is against the bulk semiconductor and the strained contact, whose strain energy is the learned potential's, at the chemical potentials given, which are in the middle of any range that is left free, and against the pure element for any added atoms. That with no reservoir has each cell at the potentials that favour it least, of those that the two crystals allow. A relaxation has settled once its forces are under 0.12 eV/Å and the next step promises under 0.03 eV, or once they are under 0.35 eV/Å and two steps have gained under 0.03 eV.", "check_against_measurements": {"summary": "This method failed its comparison with measurements on such contacts. Against 47 published barriers of cleanly laid contacts on III–V crystals, nearly all pure metals and two on an antimony-covered face, it was 0.30 eV off (root mean square), and 0.19 eV too low on average. The difference between two contacts on one crystal was 0.22 eV off, which is worse than the 0.17 eV of predicting none, though the difference between two semiconductors under one metal did beat that. These compounds, the ordered alloys and interface energies are unchecked. So these values are this method's, and aren't known to be a real contact's.", "properties": {}}, "notes": ["every interface is clean and at 0 K; the search lets the outer 3 to 4 Å of each crystal mix, which for a reactive metal can take up most or all of the contact, as that may be only 11 Å thick", "the search is short and can miss the lowest arrangement, and the barriers have no image lowering or band bending", "the k-mesh is shifted to leave out the zone's centre, so states at a band's very edge aren't sampled; a negative barrier means that the Fermi level lies in the band, and its size is rough", "VASP supplied the band edges' small steps from the k-mesh to the true extrema, and the spin–orbit shift", "the comparison with measurements above has no II–VI crystal; in a separate one, electron barriers on ZnS, ZnTe and CdTe were nearly 0.4 eV too low"], "caution": "Some of these results are doubtful; see the notes after them.", "electron_barrier_eV": 1.43, "hole_barrier_eV": 1.93, "hse06_band_gap_eV": 3.36, "interface_energy_J_per_m2": 0.45, "interface_energy_with_no_reservoir_J_per_m2": 1.23, "values_are": "means over the cells", "cells_without_a_result": 0, "barrier_standard_error_eV": 0.21, "barrier_standard_error_is": "from these cells' scatter", "chemical_potentials_against_the_elements_eV": {"Zn": -0.98, "S": -0.98, "Nb": -0.16, "Ga": -0.47}, "cells": [{"contact_face": "(110)", "contact_strains_percent": [4.4, 4.4], "area_angstrom2": 41.1, "formula": "Ga8Nb24S28Zn22", "electron_barrier_eV": 1.75, "hole_barrier_eV": 1.61, "interface_energy_J_per_m2": 0.05, "rough_electron_barriers_at_the_semiconductors_upper_and_lower_faces_from_the_field_in_its_middle_eV": [1.21, 2.28], "k_mesh": [6, 4, 1], "largest_force_eV_per_angstrom": 0.078, "relaxation_settled": true, "thickest_mixed_layer_angstrom": 0.3, "contact_atoms": 32, "contact_atoms_over_3.6_angstrom_from_the_semiconductors": 20, "structure_from_the_learned_potential": {"lattice_angstrom": [[0.0, 5.388, 0.0], [-7.62, 0.0, 0.0], [3.378, -2.175, 38.467]], "species": ["Nb", "Nb", "Nb", "Nb", "Nb", "Nb", "S", "Ga", "S", "S", "S", "S", "S", "Zn", "Zn", "Zn", "Zn", "S", "S", "S", "S", "Zn", "Zn", "S", "S", "Zn", "Zn", "S", "S", "Zn", "Zn", "S", "S", "Zn", "Zn", "S", "S", "Zn", "Zn", "S", "S", "Zn", "Zn", "S", "S", "Zn", "Zn", "S", "Zn", "S", "Zn", "Zn", "S", "S", "Zn", "S", "Ga", "S", "Nb", "Nb", "Nb", "Nb", "Nb", "Nb", "Ga", "Ga", "Nb", "Nb", "Nb", "Nb", "Nb", "Nb", "Ga", "Ga", "Nb", "Nb", "Nb", "Nb", "Nb", "Nb", "Ga", "Ga"], "cartesian_positions_angstrom": [[-6.482, 0.81, -15.715], [-0.62, 3.549, -15.622], [-3.577, 4.882, -14.566], [-3.66, 2.183, -14.565], [-0.698, 0.657, -13.698], [-6.28, 3.566, -13.68], [-5.824, 1.007, -13.384], [-1.509, 3.289, -13.194], [-2.77, 0.914, -12.59], [-4.171, 3.638, -12.484], [-0.181, 4.382, -11.748], [-5.718, 1.398, -9.674], [-1.905, 1.452, -9.55], [-0.016, 0.196, -9.374], [-3.816, 0.351, -9.102], [-5.739, 2.661, -7.735], [-1.879, 2.702, -7.636], [-7.608, 4.056, -7.64], [-3.822, 4.024, -7.597], [-5.716, 1.37, -5.735], [-1.905, 1.352, -5.703], [-3.821, 0.008, -5.708], [0.01, 0.006, -5.728], [-3.81, 4.041, -3.81], [0.0, 4.041, -3.81], [-1.905, 2.694, -3.81], [-5.715, 2.694, -3.81], [-1.905, 1.347, -1.905], [-5.715, 1.347, -1.905], [0.0, 0.0, -1.905], [-3.81, 0.0, -1.905], [0.0, 4.041, 0.0], [-3.81, 4.041, 0.0], [-5.715, 2.694, 0.0], [-1.905, 2.694, 0.0], [-5.715, 1.347, 1.905], [-1.905, 1.347, 1.905], [-3.81, 0.0, 1.905], [0.0, 0.0, 1.905], [-3.81, 4.041, 3.81], [0.0, 4.041, 3.81], [-1.905, 2.694, 3.81], [-5.715, 2.694, 3.81], [-1.887, 1.354, 5.736], [-5.731, 1.339, 5.71], [-0.014, -0.028, 5.744], [-3.795, 0.026, 5.682], [-3.768, 4.003, 7.535], [-5.733, 2.797, 7.53], [-0.037, 4.05, 7.713], [-1.88, 2.645, 7.683], [-3.84, 5.366, 9.369], [-5.713, 1.319, 9.309], [-1.961, 1.28, 9.604], [-0.015, 5.334, 9.685], [-4.747, 4.049, 11.158], [-6.118, 1.445, 11.585], [-1.831, 3.928, 11.907], [-1.395, 1.29, 12.128], [-6.933, 4.106, 12.267], [-3.942, 2.698, 13.148], [-3.97, 5.436, 13.157], [-6.969, 1.322, 14.018], [-1.112, 4.065, 14.235], [-5.897, 4.045, 14.898], [-2.107, 1.348, 14.948], [-3.121, 4.037, 15.805], [-4.936, 1.351, 15.741], [-0.19, 2.69, 16.728], [-0.198, 5.41, 16.726], [-3.087, 1.351, 17.654], [-4.958, 4.051, 17.639], [-2.087, 4.046, 18.484], [-5.906, 1.348, 18.473], [-6.871, 4.034, 19.33], [-1.101, 1.351, 19.332], [-3.987, 2.682, 20.228], [-4.006, 5.4, 20.232], [-6.91, 1.339, 21.207], [-1.088, 4.059, 21.184], [-5.933, 4.033, 22.079], [-2.078, 1.363, 22.039]]}, "structure_relaxed_in_r2scan": {"lattice_angstrom": [[0.0, 5.388, 0.0], [-7.62, 0.0, 0.0], [3.4, -2.107, 38.385]], "species": ["Nb", "Nb", "Nb", "Nb", "Nb", "Nb", "S", "Ga", "S", "S", "S", "S", "S", "Zn", "Zn", "Zn", "Zn", "S", "S", "S", "S", "Zn", "Zn", "S", "S", "Zn", "Zn", "S", "S", "Zn", "Zn", "S", "S", "Zn", "Zn", "S", "S", "Zn", "Zn", "S", "S", "Zn", "Zn", "S", "S", "Zn", "Zn", "S", "Zn", "S", "Zn", "Zn", "S", "S", "Zn", "S", "Ga", "S", "Nb", "Nb", "Nb", "Nb", "Nb", "Nb", "Ga", "Ga", "Nb", "Nb", "Nb", "Nb", "Nb", "Nb", "Ga", "Ga", "Nb", "Nb", "Nb", "Nb", "Nb", "Nb", "Ga", "Ga"], "cartesian_positions_angstrom": [[-6.508, 0.703, -15.689], [-0.619, 3.479, -15.616], [-3.541, 4.745, -14.719], [-3.653, 2.05, -14.697], [-0.793, 0.624, -13.688], [-6.34, 3.414, -13.626], [-5.948, 1.021, -13.31], [-1.607, 3.256, -13.172], [-2.89, 0.823, -12.664], [-4.186, 3.568, -12.594], [-0.206, 4.365, -11.765], [-5.695, 1.427, -9.66], [-1.881, 1.467, -9.568], [0.014, 0.241, -9.32], [-3.79, 0.368, -9.113], [-5.717, 2.682, -7.72], [-1.869, 2.712, -7.647], [-7.595, 4.061, -7.625], [-3.801, 4.041, -7.604], [-5.707, 1.374, -5.732], [-1.896, 1.36, -5.71], [-3.81, 0.015, -5.703], [0.016, 0.016, -5.716], [-3.81, 4.041, -3.81], [0.0, 4.041, -3.81], [-1.905, 2.694, -3.81], [-5.715, 2.694, -3.81], [-1.905, 1.347, -1.905], [-5.715, 1.347, -1.905], [0.0, 0.0, -1.905], [-3.81, 0.0, -1.905], [0.0, 4.041, 0.0], [-3.81, 4.041, 0.0], [-5.715, 2.694, 0.0], [-1.905, 2.694, 0.0], [-5.715, 1.347, 1.905], [-1.905, 1.347, 1.905], [-3.81, 0.0, 1.905], [0.0, 0.0, 1.905], [-3.81, 4.041, 3.81], [0.0, 4.041, 3.81], [-1.905, 2.694, 3.81], [-5.715, 2.694, 3.81], [-1.895, 1.35, 5.735], [-5.727, 1.336, 5.706], [-0.014, -0.017, 5.734], [-3.798, 0.019, 5.686], [-3.779, 4.008, 7.554], [-5.733, 2.783, 7.53], [-0.03, 4.053, 7.698], [-1.879, 2.663, 7.661], [-3.848, 5.388, 9.389], [-5.727, 1.328, 9.322], [-1.958, 1.301, 9.583], [-0.019, 5.384, 9.64], [-4.779, 4.036, 11.172], [-6.079, 1.478, 11.63], [-1.84, 3.919, 11.923], [-1.409, 1.215, 12.11], [-6.934, 4.141, 12.278], [-3.947, 2.722, 13.164], [-3.958, 5.446, 13.136], [-6.974, 1.322, 14.07], [-1.112, 4.078, 14.235], [-5.895, 4.043, 14.889], [-2.101, 1.361, 14.942], [-3.102, 4.059, 15.789], [-4.968, 1.366, 15.734], [-0.188, 2.683, 16.712], [-0.196, 5.419, 16.683], [-3.085, 1.37, 17.608], [-4.948, 4.065, 17.606], [-2.098, 4.059, 18.429], [-5.903, 1.349, 18.431], [-6.888, 4.011, 19.251], [-1.141, 1.354, 19.277], [-3.956, 2.65, 20.147], [-4.017, 5.399, 20.169], [-6.87, 1.34, 21.088], [-1.087, 4.05, 21.083], [-5.905, 4.041, 21.975], [-2.115, 1.331, 21.972]]}}, {"contact_face": "(210)", "contact_strains_percent": [4.4, -1.0], "area_angstrom2": 61.6, "formula": "Ga11Nb31S40Zn35", "electron_barrier_eV": 1.11, "hole_barrier_eV": 2.25, "interface_energy_J_per_m2": 0.42, "rough_electron_barriers_at_the_semiconductors_upper_and_lower_faces_from_the_field_in_its_middle_eV": [1.22, 1.01], "k_mesh": [6, 2, 1], "largest_force_eV_per_angstrom": 0.05, "relaxation_settled": true, "thickest_mixed_layer_angstrom": 0.6, "contact_atoms": 42, "contact_atoms_over_3.6_angstrom_from_the_semiconductors": 24, "structure_from_the_learned_potential": {"lattice_angstrom": [[0.0, 5.388, 0.0], [-11.43, 0.0, 0.0], [3.952, 1.906, 36.122]], "species": ["Nb", "Ga", "Nb", "Nb", "Nb", "Nb", "Ga", "Nb", "Ga", "Nb", "Nb", "Nb", "Nb", "Nb", "S", "Ga", "S", "S", "Zn", "Zn", "S", "S", "Zn", "S", "S", "Zn", "Zn", "Zn", "Zn", "S", "Zn", "S", "S", "S", "S", "S", "Zn", "Zn", "Zn", "S", "S", "S", "Zn", "Zn", "Zn", "S", "S", "S", "Zn", "Zn", "Zn", "S", "S", "S", "Zn", "Zn", "Zn", "S", "S", "S", "Zn", "Zn", "Zn", "S", "S", "S", "Zn", "Zn", "Zn", "S", "S", "S", "Zn", "Zn", "Zn", "S", "Zn", "S", "S", "Zn", "Zn", "S", "Zn", "Zn", "Zn", "S", "S", "S", "S", "Nb", "S", "Ga", "Nb", "Nb", "Nb", "Ga", "Nb", "Nb", "Nb", "Ga", "Nb", "Nb", "Ga", "Nb", "Nb", "Nb", "Nb", "Ga", "Nb", "Nb", "Ga", "Nb", "Nb", "Nb", "Nb", "Ga", "Nb"], "cartesian_positions_angstrom": [[-9.015, 1.584, -16.074], [-3.346, 3.044, -16.132], [-9.09, 4.289, -15.936], [-6.203, 3.011, -15.98], [-0.528, 3.004, -15.997], [-2.193, 0.357, -15.633], [-6.77, 0.292, -15.085], [-11.369, 0.205, -14.299], [-10.22, 2.747, -13.966], [-4.364, 4.491, -13.95], [-4.44, 1.823, -13.821], [-7.471, 2.775, -13.603], [-1.756, 3.197, -13.576], [-8.991, 5.556, -13.22], [-2.26, 0.604, -13.178], [-6.354, 0.448, -12.626], [-3.638, 3.422, -11.83], [-11.095, 4.372, -11.858], [-9.507, 2.45, -11.575], [-5.717, 2.539, -11.395], [-7.55, 4.207, -11.386], [-1.873, 1.398, -9.706], [-0.065, 5.397, -9.702], [-9.553, 1.406, -9.526], [-5.705, 1.363, -9.416], [-7.656, 5.503, -9.322], [-3.692, 0.204, -9.262], [-1.842, 2.611, -7.741], [-9.579, 2.73, -7.591], [-0.014, 4.076, -7.734], [-5.708, 2.748, -7.53], [-3.77, 4.008, -7.627], [-7.639, 4.041, -7.568], [-1.895, 1.364, -5.746], [-9.547, 1.348, -5.724], [-5.7, 1.333, -5.698], [-11.452, -0.028, -5.754], [-7.633, 0.028, -5.672], [-3.772, -0.007, -5.708], [-11.43, 4.041, -3.81], [-7.62, 4.041, -3.81], [-3.81, 4.041, -3.81], [-9.525, 2.694, -3.81], [-5.715, 2.694, -3.81], [-1.905, 2.694, -3.81], [-9.525, 1.347, -1.905], [-5.715, 1.347, -1.905], [-1.905, 1.347, -1.905], [-7.62, 0.0, -1.905], [-3.81, 0.0, -1.905], [-11.43, 0.0, -1.905], [-7.62, 4.041, 0.0], [-3.81, 4.041, 0.0], [-11.43, 4.041, 0.0], [-5.715, 2.694, 0.0], [-1.905, 2.694, 0.0], [-9.525, 2.694, 0.0], [-5.715, 1.347, 1.905], [-1.905, 1.347, 1.905], [-9.525, 1.347, 1.905], [-3.81, 0.0, 1.905], [-11.43, 0.0, 1.905], [-7.62, 0.0, 1.905], [-3.81, 4.041, 3.81], [-11.43, 4.041, 3.81], [-7.62, 4.041, 3.81], [-1.905, 2.694, 3.81], [-9.525, 2.694, 3.81], [-5.715, 2.694, 3.81], [-1.854, 1.379, 5.781], [-9.555, 1.358, 5.786], [-5.73, 1.322, 5.656], [-11.434, -0.049, 5.767], [-7.668, 0.003, 5.707], [-3.754, 0.07, 5.63], [-3.725, 4.036, 7.447], [-5.682, 2.85, 7.401], [-7.676, 4.02, 7.623], [-0.013, 4.018, 7.75], [-9.57, 2.629, 7.771], [-1.891, 2.617, 7.805], [-5.666, 1.414, 9.174], [-3.78, 5.44, 9.25], [-7.594, 0.144, 9.341], [-0.061, 5.341, 9.667], [-9.554, 1.309, 9.79], [-1.94, 1.3, 9.809], [-3.86, 3.763, 10.884], [-6.656, 5.048, 11.548], [-5.465, 2.021, 11.59], [-0.227, 3.747, 11.587], [-9.408, 2.106, 12.263], [-2.912, 2.034, 12.312], [-4.462, 4.954, 12.937], [-10.098, 4.861, 13.184], [-1.659, 5.088, 13.25], [-7.338, 3.562, 13.421], [-7.334, 0.871, 13.548], [-0.579, 2.285, 13.73], [-5.022, 2.226, 14.337], [-9.692, 2.255, 14.951], [-5.612, 4.892, 15.457], [-8.525, 4.892, 15.59], [-2.772, 3.573, 15.319], [-2.813, 0.88, 15.444], [-11.342, 4.938, 15.405], [-7.393, 2.241, 16.106], [-0.544, 2.234, 16.572], [-5.06, 2.188, 17.212], [-1.096, 4.913, 17.688], [-3.922, 4.897, 17.776], [-9.682, 3.574, 17.768], [-9.681, 0.899, 17.767], [-6.801, 4.9, 17.834], [-2.824, 2.201, 18.275], [-7.358, 2.182, 18.951], [-0.532, 2.271, 19.437]]}, "structure_relaxed_in_r2scan": {"lattice_angstrom": [[0.0, 5.388, 0.0], [-11.43, 0.0, 0.0], [3.938, 1.911, 36.114]], "species": ["Nb", "Ga", "Nb", "Nb", "Nb", "Nb", "Ga", "Nb", "Ga", "Nb", "Nb", "Nb", "Nb", "Nb", "S", "Ga", "S", "S", "Zn", "Zn", "S", "S", "Zn", "S", "S", "Zn", "Zn", "Zn", "Zn", "S", "Zn", "S", "S", "S", "S", "S", "Zn", "Zn", "Zn", "S", "S", "S", "Zn", "Zn", "Zn", "S", "S", "S", "Zn", "Zn", "Zn", "S", "S", "S", "Zn", "Zn", "Zn", "S", "S", "S", "Zn", "Zn", "Zn", "S", "S", "S", "Zn", "Zn", "Zn", "S", "S", "S", "Zn", "Zn", "Zn", "S", "Zn", "S", "S", "Zn", "Zn", "S", "Zn", "Zn", "Zn", "S", "S", "S", "S", "Nb", "S", "Ga", "Nb", "Nb", "Nb", "Ga", "Nb", "Nb", "Nb", "Ga", "Nb", "Nb", "Ga", "Nb", "Nb", "Nb", "Nb", "Ga", "Nb", "Nb", "Ga", "Nb", "Nb", "Nb", "Nb", "Ga", "Nb"], "cartesian_positions_angstrom": [[-8.986, 1.601, -16.064], [-3.327, 3.054, -16.108], [-9.096, 4.305, -15.925], [-6.188, 3.009, -15.946], [-0.537, 3.038, -16.017], [-2.192, 0.349, -15.633], [-6.774, 0.281, -15.078], [-11.366, 0.202, -14.31], [-10.265, 2.71, -13.977], [-4.382, 4.506, -13.949], [-4.444, 1.819, -13.843], [-7.502, 2.744, -13.641], [-1.746, 3.147, -13.527], [-8.983, 5.55, -13.237], [-2.249, 0.574, -13.186], [-6.356, 0.43, -12.608], [-3.627, 3.38, -11.841], [-11.1, 4.379, -11.828], [-9.487, 2.509, -11.581], [-5.747, 2.546, -11.415], [-7.552, 4.194, -11.349], [-1.872, 1.394, -9.678], [-0.054, 5.394, -9.696], [-9.552, 1.405, -9.539], [-5.713, 1.349, -9.416], [-7.67, 5.478, -9.339], [-3.702, 0.215, -9.241], [-1.841, 2.616, -7.733], [-9.578, 2.719, -7.613], [-0.012, 4.074, -7.714], [-5.718, 2.742, -7.546], [-3.777, 4.006, -7.617], [-7.643, 4.037, -7.558], [-1.897, 1.362, -5.737], [-9.547, 1.351, -5.722], [-5.704, 1.335, -5.697], [-11.451, -0.024, -5.753], [-7.635, 0.03, -5.679], [-3.778, -0.006, -5.71], [-11.43, 4.041, -3.81], [-7.62, 4.041, -3.81], [-3.81, 4.041, -3.81], [-9.525, 2.694, -3.81], [-5.715, 2.694, -3.81], [-1.905, 2.694, -3.81], [-9.525, 1.347, -1.905], [-5.715, 1.347, -1.905], [-1.905, 1.347, -1.905], [-7.62, 0.0, -1.905], [-3.81, 0.0, -1.905], [-11.43, 0.0, -1.905], [-7.62, 4.041, 0.0], [-3.81, 4.041, 0.0], [-11.43, 4.041, 0.0], [-5.715, 2.694, 0.0], [-1.905, 2.694, 0.0], [-9.525, 2.694, 0.0], [-5.715, 1.347, 1.905], [-1.905, 1.347, 1.905], [-9.525, 1.347, 1.905], [-3.81, 0.0, 1.905], [-11.43, 0.0, 1.905], [-7.62, 0.0, 1.905], [-3.81, 4.041, 3.81], [-11.43, 4.041, 3.81], [-7.62, 4.041, 3.81], [-1.905, 2.694, 3.81], [-9.525, 2.694, 3.81], [-5.715, 2.694, 3.81], [-1.854, 1.371, 5.762], [-9.551, 1.359, 5.778], [-5.732, 1.32, 5.651], [-11.428, -0.05, 5.77], [-7.669, 0.001, 5.717], [-3.757, 0.071, 5.637], [-3.727, 4.031, 7.441], [-5.682, 2.841, 7.412], [-7.675, 4.013, 7.627], [-0.001, 4.015, 7.731], [-9.567, 2.612, 7.786], [-1.883, 2.617, 7.788], [-5.656, 1.388, 9.169], [-3.753, 5.432, 9.27], [-7.594, 0.128, 9.37], [-0.061, 5.331, 9.67], [-9.55, 1.293, 9.779], [-1.925, 1.318, 9.771], [-3.847, 3.74, 10.879], [-6.654, 5.05, 11.56], [-5.44, 1.971, 11.593], [-0.184, 3.76, 11.553], [-9.47, 2.103, 12.268], [-2.918, 2.03, 12.339], [-4.46, 4.926, 12.919], [-10.143, 4.861, 13.218], [-1.634, 5.129, 13.266], [-7.343, 3.571, 13.443], [-7.328, 0.918, 13.545], [-0.609, 2.365, 13.719], [-5.007, 2.228, 14.337], [-9.68, 2.275, 14.988], [-5.617, 4.893, 15.45], [-8.548, 4.93, 15.595], [-2.78, 3.591, 15.3], [-2.814, 0.9, 15.479], [-11.347, 5.002, 15.434], [-7.358, 2.306, 16.085], [-0.553, 2.252, 16.574], [-5.026, 2.206, 17.201], [-1.1, 4.894, 17.69], [-3.935, 4.908, 17.774], [-9.7, 3.606, 17.774], [-9.718, 0.918, 17.793], [-6.823, 4.928, 17.814], [-2.85, 2.216, 18.26], [-7.366, 2.225, 18.926], [-0.538, 2.283, 19.422]]}}, {"contact_face": "(100)", "contact_strains_percent": [4.4, -1.6], "area_angstrom2": 82.1, "formula": "Ga15Nb49S57Zn51", "electron_barrier_eV": 1.03, "hole_barrier_eV": 2.33, "interface_energy_J_per_m2": 0.63, "k_mesh": [4, 4, 1], "largest_force_eV_per_angstrom": 0.079, "relaxation_settled": true, "thickest_mixed_layer_angstrom": 0.7, "contact_atoms": 64, "contact_atoms_over_3.6_angstrom_from_the_semiconductors": 40, "structure_from_the_learned_potential": {"lattice_angstrom": [[-7.62, 0.0, 0.0], [-3.81, -10.776, 0.0], [-1.495, -1.888, 39.452]], "species": ["Nb", "Nb", "Nb", "Ga", "Nb", "Ga", "Nb", "Ga", "Nb", "Nb", "Nb", "Nb", "Nb", "Nb", "Nb", "S", "S", "S", "Zn", "S", "Zn", "S", "Nb", "Zn", "S", "S", "Zn", "Zn", "S", "S", "Zn", "Zn", "S", "S", "S", "Zn", "Zn", "S", "Zn", "Zn", "Zn", "Zn", "Zn", "S", "S", "S", "S", "S", "S", "S", "S", "Zn", "Zn", "Zn", "Zn", "S", "S", "S", "S", "Zn", "Zn", "Zn", "Zn", "S", "S", "S", "S", "Zn", "Zn", "Zn", "Zn", "S", "S", "S", "S", "Zn", "Zn", "Zn", "Zn", "S", "S", "S", "S", "Zn", "Zn", "Zn", "Zn", "S", "S", "S", "S", "Zn", "Zn", "Zn", "Zn", "S", "S", "S", "S", "Zn", "Zn", "Zn", "Zn", "S", "S", "S", "S", "Zn", "Zn", "Zn", "Zn", "Zn", "Zn", "S", "Zn", "Zn", "S", "S", "S", "S", "S", "Zn", "S", "S", "Nb", "Nb", "Nb", "Nb", "Nb", "Nb", "Ga", "Nb", "Nb", "Ga", "Nb", "Ga", "Nb", "Nb", "Nb", "Ga", "Ga", "Ga", "Nb", "Nb", "Nb", "Nb", "Nb", "Nb", "Nb", "Nb", "Nb", "Ga", "Ga", "Ga", "Nb", "Nb", "Nb", "Nb", "Nb", "Nb", "Nb", "Nb", "Nb", "Ga", "Ga", "Ga", "Nb", "Nb", "Nb", "Nb", "Nb", "Nb"], "cartesian_positions_angstrom": [[-4.371, -0.198, -17.025], [-8.175, -3.826, -17.008], [-4.296, -7.39, -16.894], [-2.328, -1.886, -16.094], [-7.285, -1.138, -15.928], [-10.118, -9.262, -15.982], [-3.436, -4.633, -15.894], [-6.198, -5.664, -15.884], [-9.105, -6.52, -15.814], [-5.232, -10.061, -15.806], [-7.169, -8.316, -15.595], [-5.535, -2.906, -15.612], [-8.519, -3.586, -14.308], [-3.988, -7.39, -14.282], [-4.206, -0.078, -14.298], [-3.524, -2.651, -14.149], [-9.203, -8.63, -13.788], [-2.412, -5.492, -13.771], [-7.057, -6.253, -13.562], [-5.802, -9.343, -13.487], [-6.667, -0.955, -13.445], [-6.311, -3.917, -13.294], [-1.78, -1.133, -13.314], [-1.571, -3.196, -11.63], [-3.866, -1.02, -11.664], [-3.962, -6.892, -11.521], [-9.562, -8.015, -11.408], [-5.628, -2.584, -11.401], [-7.599, -6.79, -11.367], [-7.635, -1.143, -11.34], [-5.783, -8.207, -11.233], [-3.844, -5.461, -9.644], [-5.672, -3.999, -9.573], [-1.907, -4.12, -9.576], [-9.517, -9.373, -9.526], [-3.86, -0.011, -9.577], [-7.556, -5.379, -9.512], [-5.758, -9.497, -9.388], [-7.595, 0.101, -9.391], [-1.912, -2.698, -7.664], [-5.697, -2.713, -7.61], [-9.518, -8.039, -7.611], [-5.719, -8.055, -7.558], [-3.818, -6.711, -7.66], [-3.816, -1.356, -7.671], [-7.606, -6.698, -7.604], [-7.609, -1.374, -7.61], [-9.522, -9.425, -5.735], [-5.713, -9.441, -5.701], [-5.71, -4.043, -5.714], [-1.912, -4.026, -5.743], [-7.625, -5.368, -5.687], [-3.806, -5.392, -5.716], [-3.81, -0.016, -5.727], [0.006, -0.007, -5.702], [-7.62, -6.735, -3.81], [-3.81, -6.735, -3.81], [-3.81, -1.347, -3.81], [-7.62, -1.347, -3.81], [-5.715, -2.694, -3.81], [-1.905, -2.694, -3.81], [-5.715, -8.082, -3.81], [-9.525, -8.082, -3.81], [-5.715, -4.041, -1.905], [-1.905, -4.041, -1.905], [-5.715, -9.429, -1.905], [-9.525, -9.429, -1.905], [-3.81, 0.0, -1.905], [0.0, 0.0, -1.905], [-3.81, -5.388, -1.905], [-7.62, -5.388, -1.905], [-3.81, -1.347, 0.0], [-7.62, -1.347, 0.0], [-3.81, -6.735, 0.0], [-7.62, -6.735, 0.0], [-5.715, -8.082, 0.0], [-9.525, -8.082, 0.0], [-1.905, -2.694, 0.0], [-5.715, -2.694, 0.0], [-5.715, -9.429, 1.905], [-9.525, -9.429, 1.905], [-1.905, -4.041, 1.905], [-5.715, -4.041, 1.905], [-3.81, -5.388, 1.905], [-7.62, -5.388, 1.905], [0.0, 0.0, 1.905], [-3.81, 0.0, 1.905], [-3.81, -6.735, 3.81], [-7.62, -6.735, 3.81], [-7.62, -1.347, 3.81], [-3.81, -1.347, 3.81], [-1.905, -2.694, 3.81], [-5.715, -2.694, 3.81], [-9.525, -8.082, 3.81], [-5.715, -8.082, 3.81], [-1.901, -4.043, 5.749], [-5.727, -4.02, 5.741], [-9.53, -9.433, 5.711], [-5.707, -9.43, 5.726], [-0.004, -0.028, 5.727], [-3.799, -0.003, 5.692], [-7.616, -5.378, 5.695], [-3.824, -5.362, 5.694], [-3.765, -1.433, 7.548], [-7.612, -6.703, 7.624], [-7.63, -1.398, 7.658], [-3.861, -6.667, 7.635], [-9.568, -7.981, 7.538], [-5.718, -8.056, 7.604], [-5.698, -2.71, 7.68], [-1.884, -2.803, 7.738], [-3.827, 0.033, 9.263], [-7.487, -5.248, 9.416], [-9.551, -9.418, 9.34], [-0.074, 0.043, 9.464], [-3.867, -5.312, 9.529], [-5.771, -9.41, 9.513], [-5.672, -3.834, 9.739], [-1.89, -4.153, 9.752], [-3.765, -7.123, 11.331], [-4.224, -0.844, 11.389], [-8.885, -8.541, 11.379], [-0.707, -1.422, 11.444], [-7.06, -6.436, 11.486], [-6.1, -2.3, 11.98], [-5.657, -8.721, 12.01], [-9.474, -5.62, 12.047], [-2.873, -1.158, 13.412], [-8.709, -10.288, 13.463], [-4.94, -6.519, 13.473], [-7.669, -0.178, 13.502], [-6.874, -4.754, 13.501], [-8.683, -3.06, 13.482], [-3.89, -3.866, 13.481], [-10.625, -8.305, 13.5], [-7.866, -7.598, 13.672], [-5.8, -2.111, 14.598], [-5.869, -9.283, 14.577], [-9.687, -5.676, 14.634], [-3.918, -0.316, 15.961], [-3.972, -7.47, 15.997], [-7.75, -3.889, 16.018], [-1.07, -1.19, 15.934], [-8.774, -8.413, 16.069], [-4.918, -4.745, 15.969], [-10.563, -10.17, 16.008], [-6.784, -6.584, 16.024], [-2.959, -3.005, 15.954], [-5.84, -2.088, 17.245], [-5.854, -9.29, 17.241], [-9.65, -5.691, 17.287], [-7.747, -0.289, 18.525], [-7.744, -7.498, 18.575], [-3.949, -3.895, 18.513], [-10.594, -8.365, 18.565], [-6.779, -4.775, 18.549], [-2.94, -1.16, 18.526], [-8.73, -10.205, 18.552], [-4.949, -6.62, 18.561], [-8.735, -3.0, 18.536], [-5.852, -2.094, 19.85], [-5.83, -9.275, 19.858], [-9.671, -5.683, 19.843], [-3.937, -0.285, 21.16], [-3.947, -7.489, 21.12], [-7.742, -3.907, 21.095], [-1.103, -1.186, 21.026], [-8.715, -8.386, 21.149], [-4.968, -4.765, 21.07], [-10.551, -10.192, 21.119], [-6.809, -6.6, 21.148], [-2.956, -2.978, 20.993]]}, "structure_relaxed_in_r2scan": {"lattice_angstrom": [[-7.62, 0.0, 0.0], [-3.81, -10.776, 0.0], [-1.494, -1.883, 39.468]], "species": ["Nb", "Nb", "Nb", "Ga", "Nb", "Ga", "Nb", "Ga", "Nb", "Nb", "Nb", "Nb", "Nb", "Nb", "Nb", "S", "S", "S", "Zn", "S", "Zn", "S", "Nb", "Zn", "S", "S", "Zn", "Zn", "S", "S", "Zn", "Zn", "S", "S", "S", "Zn", "Zn", "S", "Zn", "Zn", "Zn", "Zn", "Zn", "S", "S", "S", "S", "S", "S", "S", "S", "Zn", "Zn", "Zn", "Zn", "S", "S", "S", "S", "Zn", "Zn", "Zn", "Zn", "S", "S", "S", "S", "Zn", "Zn", "Zn", "Zn", "S", "S", "S", "S", "Zn", "Zn", "Zn", "Zn", "S", "S", "S", "S", "Zn", "Zn", "Zn", "Zn", "S", "S", "S", "S", "Zn", "Zn", "Zn", "Zn", "S", "S", "S", "S", "Zn", "Zn", "Zn", "Zn", "S", "S", "S", "S", "Zn", "Zn", "Zn", "Zn", "Zn", "Zn", "S", "Zn", "Zn", "S", "S", "S", "S", "S", "Zn", "S", "S", "Nb", "Nb", "Nb", "Nb", "Nb", "Nb", "Ga", "Nb", "Nb", "Ga", "Nb", "Ga", "Nb", "Nb", "Nb", "Ga", "Ga", "Ga", "Nb", "Nb", "Nb", "Nb", "Nb", "Nb", "Nb", "Nb", "Nb", "Ga", "Ga", "Ga", "Nb", "Nb", "Nb", "Nb", "Nb", "Nb", "Nb", "Nb", "Nb", "Ga", "Ga", "Ga", "Nb", "Nb", "Nb", "Nb", "Nb", "Nb"], "cartesian_positions_angstrom": [[-4.391, -0.213, -17.008], [-8.191, -3.832, -16.973], [-4.274, -7.408, -16.876], [-2.421, -1.909, -16.072], [-7.355, -1.178, -15.96], [-10.145, -9.306, -15.917], [-3.437, -4.648, -15.894], [-6.196, -5.686, -15.916], [-9.098, -6.555, -15.854], [-5.25, -10.118, -15.778], [-7.161, -8.313, -15.575], [-5.504, -2.929, -15.646], [-8.549, -3.599, -14.28], [-4.098, -7.368, -14.287], [-4.174, -0.133, -14.277], [-3.535, -2.722, -14.074], [-9.2, -8.709, -13.741], [-2.396, -5.57, -13.828], [-7.052, -6.22, -13.593], [-5.831, -9.334, -13.468], [-6.606, -1.136, -13.5], [-6.327, -3.903, -13.262], [-1.737, -1.148, -13.367], [-1.527, -3.123, -11.584], [-3.848, -1.084, -11.594], [-3.947, -6.887, -11.489], [-9.546, -8.011, -11.424], [-5.618, -2.594, -11.388], [-7.591, -6.78, -11.37], [-7.636, -1.121, -11.375], [-5.784, -8.208, -11.26], [-3.837, -5.453, -9.642], [-5.678, -4.008, -9.546], [-1.902, -4.103, -9.563], [-9.511, -9.369, -9.521], [-3.854, -0.01, -9.567], [-7.56, -5.381, -9.52], [-5.753, -9.486, -9.388], [-7.593, 0.102, -9.422], [-1.907, -2.689, -7.665], [-5.697, -2.706, -7.606], [-9.515, -8.04, -7.615], [-5.713, -8.049, -7.566], [-3.81, -6.708, -7.646], [-3.813, -1.354, -7.646], [-7.605, -6.702, -7.6], [-7.606, -1.366, -7.614], [-9.52, -9.423, -5.727], [-5.71, -9.437, -5.697], [-5.709, -4.044, -5.705], [-1.908, -4.024, -5.734], [-7.625, -5.366, -5.697], [-3.802, -5.385, -5.722], [-3.809, -0.007, -5.73], [0.008, -0.004, -5.714], [-7.62, -6.735, -3.81], [-3.81, -6.735, -3.81], [-3.81, -1.347, -3.81], [-7.62, -1.347, -3.81], [-5.715, -2.694, -3.81], [-1.905, -2.694, -3.81], [-5.715, -8.082, -3.81], [-9.525, -8.082, -3.81], [-5.715, -4.041, -1.905], [-1.905, -4.041, -1.905], [-5.715, -9.429, -1.905], [-9.525, -9.429, -1.905], [-3.81, 0.0, -1.905], [0.0, 0.0, -1.905], [-3.81, -5.388, -1.905], [-7.62, -5.388, -1.905], [-3.81, -1.347, 0.0], [-7.62, -1.347, 0.0], [-3.81, -6.735, 0.0], [-7.62, -6.735, 0.0], [-5.715, -8.082, 0.0], [-9.525, -8.082, 0.0], [-1.905, -2.694, 0.0], [-5.715, -2.694, 0.0], [-5.715, -9.429, 1.905], [-9.525, -9.429, 1.905], [-1.905, -4.041, 1.905], [-5.715, -4.041, 1.905], [-3.81, -5.388, 1.905], [-7.62, -5.388, 1.905], [0.0, 0.0, 1.905], [-3.81, 0.0, 1.905], [-3.81, -6.735, 3.81], [-7.62, -6.735, 3.81], [-7.62, -1.347, 3.81], [-3.81, -1.347, 3.81], [-1.905, -2.694, 3.81], [-5.715, -2.694, 3.81], [-9.525, -8.082, 3.81], [-5.715, -8.082, 3.81], [-1.908, -4.05, 5.732], [-5.734, -4.026, 5.729], [-9.533, -9.438, 5.694], [-5.712, -9.435, 5.716], [-0.009, -0.029, 5.74], [-3.804, -0.002, 5.702], [-7.623, -5.382, 5.704], [-3.831, -5.36, 5.693], [-3.78, -1.445, 7.542], [-7.619, -6.711, 7.627], [-7.648, -1.41, 7.649], [-3.87, -6.691, 7.608], [-9.57, -7.991, 7.531], [-5.732, -8.074, 7.612], [-5.715, -2.722, 7.684], [-1.899, -2.818, 7.74], [-3.858, 0.016, 9.272], [-7.503, -5.248, 9.435], [-9.599, -9.469, 9.289], [-0.12, -0.018, 9.506], [-3.862, -5.321, 9.488], [-5.802, -9.43, 9.498], [-5.667, -3.854, 9.713], [-1.904, -4.148, 9.712], [-3.766, -7.148, 11.31], [-4.23, -0.815, 11.406], [-8.991, -8.604, 11.33], [-0.745, -1.444, 11.452], [-7.048, -6.418, 11.508], [-6.091, -2.259, 11.985], [-5.646, -8.676, 11.984], [-9.51, -5.656, 12.1], [-2.803, -1.11, 13.405], [-8.7, -10.252, 13.47], [-4.947, -6.514, 13.493], [-7.618, -0.133, 13.485], [-6.836, -4.71, 13.499], [-8.613, -3.02, 13.511], [-3.889, -3.858, 13.472], [-10.573, -8.26, 13.5], [-7.839, -7.566, 13.661], [-5.77, -2.064, 14.597], [-5.867, -9.286, 14.561], [-9.663, -5.662, 14.642], [-3.906, -0.29, 15.989], [-3.944, -7.452, 16.017], [-7.724, -3.863, 16.027], [-1.02, -1.153, 15.937], [-8.723, -8.381, 16.071], [-4.881, -4.739, 15.997], [-10.561, -10.148, 16.017], [-6.776, -6.569, 16.02], [-2.97, -2.982, 15.99], [-5.826, -2.064, 17.287], [-5.814, -9.26, 17.253], [-9.647, -5.655, 17.333], [-7.732, -0.265, 18.545], [-7.728, -7.481, 18.58], [-3.956, -3.888, 18.534], [-10.536, -8.336, 18.583], [-6.759, -4.74, 18.556], [-2.888, -1.136, 18.555], [-8.701, -10.206, 18.586], [-4.958, -6.656, 18.574], [-8.772, -2.998, 18.536], [-5.832, -2.084, 19.845], [-5.839, -9.279, 19.864], [-9.667, -5.66, 19.832], [-3.932, -0.292, 21.196], [-3.932, -7.493, 21.108], [-7.738, -3.902, 21.106], [-1.034, -1.196, 21.048], [-8.704, -8.396, 21.126], [-4.975, -4.794, 21.083], [-10.543, -10.198, 21.214], [-6.827, -6.588, 21.139], [-2.988, -2.977, 21.034]]}}, {"contact_face": "(100)", "contact_strains_percent": [4.4, -1.6], "area_angstrom2": 82.1, "formula": "Ga18Nb54S52Zn45", "electron_barrier_eV": 1.84, "hole_barrier_eV": 1.51, "interface_energy_J_per_m2": 0.69, "rough_electron_barriers_at_the_semiconductors_upper_and_lower_faces_from_the_field_in_its_middle_eV": [2.04, 1.65], "depth_of_the_deepest_atom_whose_bonding_differs_from_the_bulks_angstrom": 3.6, "k_mesh": [6, 2, 1], "largest_force_eV_per_angstrom": 0.093, "relaxation_settled": true, "thickest_mixed_layer_angstrom": 0.0, "contact_atoms": 72, "contact_atoms_over_3.6_angstrom_from_the_semiconductors": 49, "structure_from_the_learned_potential": {"lattice_angstrom": [[0.0, 5.388, 0.0], [-15.24, 0.0, 0.0], [0.687, -0.194, 39.607]], "species": ["Nb", "Nb", "Nb", "Nb", "Nb", "Ga", "Nb", "Ga", "Nb", "Ga", "Nb", "Nb", "Nb", "Nb", "Nb", "S", "S", "S", "Zn", "S", "S", "S", "S", "Zn", "Zn", "Zn", "Zn", "Zn", "Zn", "Zn", "S", "S", "S", "S", "S", "S", "S", "S", "Zn", "Zn", "Zn", "Zn", "S", "S", "S", "S", "Zn", "Zn", "Zn", "Zn", "S", "S", "S", "S", "Zn", "Zn", "Zn", "Zn", "S", "S", "S", "S", "Zn", "Zn", "Zn", "Zn", "S", "S", "S", "S", "Zn", "Zn", "Zn", "Zn", "S", "S", "S", "S", "Zn", "Zn", "Zn", "Zn", "S", "S", "S", "S", "Zn", "Zn", "Zn", "Zn", "S", "S", "S", "S", "Zn", "Zn", "Zn", "Zn", "Zn", "Zn", "Zn", "Zn", "S", "S", "S", "S", "S", "S", "S", "Zn", "S", "S", "Nb", "Nb", "Nb", "Nb", "Ga", "Nb", "Nb", "Ga", "Ga", "Nb", "Nb", "Nb", "Nb", "Nb", "Nb", "Ga", "Ga", "Nb", "Nb", "Ga", "Nb", "Nb", "Nb", "Nb", "Ga", "Ga", "Ga", "Nb", "Nb", "Nb", "Nb", "Nb", "Nb", "Nb", "Nb", "Nb", "Ga", "Ga", "Ga", "Nb", "Nb", "Nb", "Nb", "Nb", "Nb", "Nb", "Nb", "Nb", "Ga", "Ga", "Ga", "Nb", "Nb", "Nb", "Nb", "Nb", "Nb"], "cartesian_positions_angstrom": [[-9.719, 1.909, -14.445], [-4.67, 1.815, -14.386], [-14.819, 1.769, -14.321], [-3.352, 4.437, -13.389], [-0.866, 4.496, -13.336], [-2.127, 1.737, -13.314], [-10.847, 4.778, -13.289], [-12.332, 1.709, -13.3], [-8.452, 4.577, -13.246], [-7.183, 1.948, -13.167], [-5.936, 4.63, -13.168], [-13.486, 4.394, -13.138], [-9.826, 2.211, -11.83], [-4.529, 1.757, -11.767], [-15.016, 1.641, -11.683], [-11.669, 3.785, -11.213], [-15.068, 4.188, -11.174], [-4.385, 4.231, -11.198], [-7.418, 0.426, -10.865], [-1.89, 1.429, -9.695], [-13.398, 1.383, -9.598], [-5.697, 1.448, -9.53], [-9.468, 1.316, -9.581], [-11.453, 5.419, -9.513], [-3.812, 5.502, -9.238], [-0.026, 5.484, -9.148], [-1.916, 2.668, -7.679], [-13.294, 2.707, -7.663], [-9.417, 2.753, -7.627], [-5.844, 2.79, -7.591], [-7.633, 4.154, -7.763], [-11.405, 4.049, -7.63], [-3.804, 4.012, -7.547], [-0.01, 3.987, -7.493], [-13.319, 1.357, -5.738], [-9.515, 1.364, -5.736], [-5.732, 1.359, -5.731], [-1.91, 1.351, -5.739], [-11.402, 0.006, -5.716], [-7.632, -0.052, -5.788], [-3.83, 0.027, -5.674], [0.009, 0.037, -5.651], [-11.43, 4.041, -3.81], [-7.62, 4.041, -3.81], [-3.81, 4.041, -3.81], [0.0, 4.041, -3.81], [-9.525, 2.694, -3.81], [-5.715, 2.694, -3.81], [-1.905, 2.694, -3.81], [-13.335, 2.694, -3.81], [-9.525, 1.347, -1.905], [-5.715, 1.347, -1.905], [-1.905, 1.347, -1.905], [-13.335, 1.347, -1.905], [-7.62, 0.0, -1.905], [-3.81, 0.0, -1.905], [0.0, 0.0, -1.905], [-11.43, 0.0, -1.905], [-7.62, 4.041, 0.0], [-3.81, 4.041, 0.0], [0.0, 4.041, 0.0], [-11.43, 4.041, 0.0], [-5.715, 2.694, 0.0], [-1.905, 2.694, 0.0], [-13.335, 2.694, 0.0], [-9.525, 2.694, 0.0], [-5.715, 1.347, 1.905], [-1.905, 1.347, 1.905], [-13.335, 1.347, 1.905], [-9.525, 1.347, 1.905], [-3.81, 0.0, 1.905], [0.0, 0.0, 1.905], [-11.43, 0.0, 1.905], [-7.62, 0.0, 1.905], [-3.81, 4.041, 3.81], [0.0, 4.041, 3.81], [-11.43, 4.041, 3.81], [-7.62, 4.041, 3.81], [-1.905, 2.694, 3.81], [-13.335, 2.694, 3.81], [-9.525, 2.694, 3.81], [-5.715, 2.694, 3.81], [-1.903, 1.361, 5.708], [-13.317, 1.353, 5.708], [-9.526, 1.372, 5.783], [-5.731, 1.338, 5.692], [0.007, 0.018, 5.687], [-11.412, -0.007, 5.741], [-7.641, -0.012, 5.741], [-3.809, 0.011, 5.691], [-3.83, 4.023, 7.572], [-15.219, 4.041, 7.573], [-7.647, 4.028, 7.671], [-11.402, 4.052, 7.676], [-5.755, 2.667, 7.621], [-1.903, 2.712, 7.648], [-13.291, 2.689, 7.646], [-9.531, 2.674, 7.766], [-0.001, 0.385, 9.055], [-3.786, 0.335, 9.087], [-7.532, 5.454, 9.491], [-11.544, 5.46, 9.518], [-5.713, 1.405, 9.515], [-1.906, 1.452, 9.558], [-13.341, 1.456, 9.559], [-9.522, 1.291, 9.751], [-11.932, 4.311, 11.643], [-7.453, 4.317, 11.732], [-2.573, 4.307, 11.938], [-9.475, 1.694, 12.067], [-15.137, 1.638, 12.41], [-4.961, 1.625, 12.463], [-6.579, 2.972, 13.635], [-6.584, 0.282, 13.645], [-11.607, 2.96, 13.661], [-11.608, 0.298, 13.669], [-9.099, 4.327, 13.692], [-1.456, 0.269, 13.701], [-1.461, 2.986, 13.708], [-14.199, 4.325, 13.784], [-4.01, 4.324, 13.793], [-14.052, 1.63, 14.698], [-9.072, 1.638, 14.732], [-3.936, 1.629, 14.751], [-7.747, 4.322, 16.106], [-12.815, 4.32, 16.123], [-5.27, 4.324, 16.134], [-6.507, 1.63, 16.136], [-11.583, 1.631, 16.147], [-2.635, 4.318, 16.159], [-10.358, 4.327, 16.169], [-1.394, 1.624, 16.171], [-0.171, 4.321, 16.192], [-14.094, 1.626, 17.454], [-9.048, 1.631, 17.431], [-3.967, 1.626, 17.438], [-14.097, 4.319, 18.726], [-9.027, 4.328, 18.7], [-3.958, 4.32, 18.698], [-11.566, 2.973, 18.698], [-6.498, 2.98, 18.685], [-1.401, 2.972, 18.709], [-11.569, 0.29, 18.7], [-6.496, 0.292, 18.692], [-1.403, 0.279, 18.709], [-14.106, 1.622, 19.952], [-9.03, 1.637, 19.924], [-3.959, 1.628, 19.926], [-11.562, 1.638, 21.28], [-6.491, 1.642, 21.272], [-1.412, 1.617, 21.258], [-12.82, 4.306, 21.297], [-7.741, 4.334, 21.265], [-2.672, 4.308, 21.251], [-0.151, 4.311, 21.269], [-10.314, 4.332, 21.265], [-5.241, 4.338, 21.27], [-14.108, 1.617, 22.617], [-9.026, 1.656, 22.613], [-3.963, 1.637, 22.603], [-14.088, 4.294, 23.854], [-9.021, 4.355, 23.782], [-3.975, 4.336, 23.806], [-11.545, 2.976, 23.882], [-6.484, 3.011, 23.828], [-1.405, 2.934, 23.812], [-11.593, 0.273, 23.81], [-6.492, 0.339, 23.892], [-1.41, 0.268, 23.8]]}, "structure_relaxed_in_r2scan": {"lattice_angstrom": [[0.0, 5.388, 0.0], [-15.24, 0.0, 0.0], [0.662, -0.253, 39.575]], "species": ["Nb", "Nb", "Nb", "Nb", "Nb", "Ga", "Nb", "Ga", "Nb", "Ga", "Nb", "Nb", "Nb", "Nb", "Nb", "S", "S", "S", "Zn", "S", "S", "S", "S", "Zn", "Zn", "Zn", "Zn", "Zn", "Zn", "Zn", "S", "S", "S", "S", "S", "S", "S", "S", "Zn", "Zn", "Zn", "Zn", "S", "S", "S", "S", "Zn", "Zn", "Zn", "Zn", "S", "S", "S", "S", "Zn", "Zn", "Zn", "Zn", "S", "S", "S", "S", "Zn", "Zn", "Zn", "Zn", "S", "S", "S", "S", "Zn", "Zn", "Zn", "Zn", "S", "S", "S", "S", "Zn", "Zn", "Zn", "Zn", "S", "S", "S", "S", "Zn", "Zn", "Zn", "Zn", "S", "S", "S", "S", "Zn", "Zn", "Zn", "Zn", "Zn", "Zn", "Zn", "Zn", "S", "S", "S", "S", "S", "S", "S", "Zn", "S", "S", "Nb", "Nb", "Nb", "Nb", "Ga", "Nb", "Nb", "Ga", "Ga", "Nb", "Nb", "Nb", "Nb", "Nb", "Nb", "Ga", "Ga", "Nb", "Nb", "Ga", "Nb", "Nb", "Nb", "Nb", "Ga", "Ga", "Ga", "Nb", "Nb", "Nb", "Nb", "Nb", "Nb", "Nb", "Nb", "Nb", "Ga", "Ga", "Ga", "Nb", "Nb", "Nb", "Nb", "Nb", "Nb", "Nb", "Nb", "Nb", "Ga", "Ga", "Ga", "Nb", "Nb", "Nb", "Nb", "Nb", "Nb"], "cartesian_positions_angstrom": [[-9.668, 1.907, -14.38], [-4.622, 1.862, -14.383], [-14.786, 1.8, -14.321], [-3.302, 4.341, -13.397], [-0.856, 4.601, -13.358], [-2.098, 1.758, -13.277], [-10.838, 4.824, -13.313], [-12.331, 1.737, -13.232], [-8.409, 4.527, -13.262], [-7.118, 1.962, -13.181], [-5.882, 4.692, -13.188], [-13.477, 4.395, -13.157], [-9.837, 2.364, -11.839], [-4.495, 1.748, -11.741], [-14.972, 1.704, -11.675], [-11.706, 3.865, -11.22], [-15.074, 4.194, -11.194], [-4.373, 4.221, -11.213], [-7.529, 0.228, -10.744], [-1.914, 1.425, -9.668], [-13.415, 1.385, -9.552], [-5.74, 1.407, -9.543], [-9.462, 1.358, -9.612], [-11.444, 5.46, -9.491], [-3.842, 5.482, -9.234], [-0.052, 5.46, -9.162], [-1.93, 2.656, -7.661], [-13.295, 2.723, -7.634], [-9.418, 2.749, -7.635], [-5.847, 2.761, -7.61], [-7.63, 4.148, -7.782], [-11.4, 4.059, -7.629], [-3.82, 4.003, -7.538], [-0.022, 3.983, -7.488], [-13.32, 1.354, -5.732], [-9.512, 1.363, -5.744], [-5.738, 1.356, -5.733], [-1.915, 1.345, -5.727], [-11.399, 0.01, -5.707], [-7.629, -0.058, -5.795], [-3.839, 0.026, -5.67], [0.004, 0.04, -5.648], [-11.43, 4.041, -3.81], [-7.62, 4.041, -3.81], [-3.81, 4.041, -3.81], [0.0, 4.041, -3.81], [-9.525, 2.694, -3.81], [-5.715, 2.694, -3.81], [-1.905, 2.694, -3.81], [-13.335, 2.694, -3.81], [-9.525, 1.347, -1.905], [-5.715, 1.347, -1.905], [-1.905, 1.347, -1.905], [-13.335, 1.347, -1.905], [-7.62, 0.0, -1.905], [-3.81, 0.0, -1.905], [0.0, 0.0, -1.905], [-11.43, 0.0, -1.905], [-7.62, 4.041, 0.0], [-3.81, 4.041, 0.0], [0.0, 4.041, 0.0], [-11.43, 4.041, 0.0], [-5.715, 2.694, 0.0], [-1.905, 2.694, 0.0], [-13.335, 2.694, 0.0], [-9.525, 2.694, 0.0], [-5.715, 1.347, 1.905], [-1.905, 1.347, 1.905], [-13.335, 1.347, 1.905], [-9.525, 1.347, 1.905], [-3.81, 0.0, 1.905], [0.0, 0.0, 1.905], [-11.43, 0.0, 1.905], [-7.62, 0.0, 1.905], [-3.81, 4.041, 3.81], [0.0, 4.041, 3.81], [-11.43, 4.041, 3.81], [-7.62, 4.041, 3.81], [-1.905, 2.694, 3.81], [-13.335, 2.694, 3.81], [-9.525, 2.694, 3.81], [-5.715, 2.694, 3.81], [-1.885, 1.358, 5.703], [-13.302, 1.358, 5.718], [-9.514, 1.371, 5.779], [-5.714, 1.34, 5.69], [0.026, 0.017, 5.689], [-11.404, -0.006, 5.736], [-7.625, -0.002, 5.727], [-3.792, 0.015, 5.69], [-3.795, 4.023, 7.569], [-15.188, 4.036, 7.58], [-7.611, 4.025, 7.64], [-11.373, 4.054, 7.672], [-5.713, 2.672, 7.615], [-1.873, 2.712, 7.638], [-13.263, 2.683, 7.673], [-9.499, 2.682, 7.754], [0.042, 0.376, 9.067], [-3.745, 0.313, 9.112], [-7.495, 5.463, 9.438], [-11.478, 5.479, 9.506], [-5.67, 1.409, 9.512], [-1.866, 1.454, 9.552], [-13.3, 1.452, 9.601], [-9.465, 1.327, 9.74], [-11.701, 4.32, 11.619], [-7.411, 4.297, 11.654], [-2.633, 4.3, 11.917], [-9.15, 1.759, 12.034], [-15.206, 1.602, 12.437], [-4.976, 1.606, 12.512], [-6.686, 2.978, 13.595], [-6.702, 0.248, 13.599], [-11.662, 2.934, 13.621], [-11.673, 0.304, 13.647], [-9.215, 4.326, 13.794], [-1.553, 0.237, 13.693], [-1.532, 2.999, 13.688], [-14.31, 4.324, 13.848], [-4.135, 4.311, 13.738], [-14.112, 1.627, 14.684], [-9.181, 1.625, 14.684], [-3.988, 1.618, 14.75], [-7.806, 4.276, 16.108], [-12.876, 4.287, 16.104], [-5.359, 4.357, 16.151], [-6.559, 1.626, 16.104], [-11.615, 1.643, 16.174], [-2.717, 4.277, 16.107], [-10.414, 4.371, 16.273], [-1.43, 1.631, 16.165], [-0.214, 4.37, 16.298], [-14.146, 1.643, 17.44], [-9.052, 1.656, 17.478], [-3.991, 1.644, 17.402], [-14.101, 4.309, 18.729], [-9.033, 4.32, 18.712], [-3.976, 4.32, 18.677], [-11.537, 2.961, 18.752], [-6.474, 2.961, 18.694], [-1.397, 2.962, 18.719], [-11.608, 0.28, 18.721], [-6.54, 0.291, 18.692], [-1.454, 0.277, 18.7], [-14.105, 1.583, 19.974], [-9.048, 1.577, 19.947], [-3.97, 1.607, 19.9], [-11.573, 1.643, 21.296], [-6.49, 1.644, 21.268], [-1.417, 1.616, 21.23], [-12.802, 4.238, 21.275], [-7.71, 4.26, 21.251], [-2.658, 4.234, 21.203], [-0.184, 4.376, 21.258], [-10.342, 4.41, 21.268], [-5.255, 4.411, 21.243], [-14.106, 1.628, 22.584], [-9.029, 1.725, 22.584], [-3.962, 1.679, 22.564], [-14.094, 4.297, 23.811], [-9.002, 4.387, 23.77], [-3.958, 4.359, 23.769], [-11.498, 2.97, 23.906], [-6.446, 2.998, 23.839], [-1.37, 2.901, 23.769], [-11.606, 0.264, 23.786], [-6.496, 0.349, 23.842], [-1.426, 0.279, 23.735]]}}], "notes_on_the_results": {"notes": ["in cells 1, 2, 3 and 4 the two interfaces together are rich in the semiconductor's anions, as the search could choose among a face's endings and add atoms; a real contact with fewer to draw on could have another barrier", "the search could add or remove atoms at the chemical potentials given, as if from a reservoir, and the interface energy includes what that gained; had the two crystals been their only source, with pure elements left over, the same cells would give 1.23 J/m², or less if those elements reacted in turn", "the calculated gap is 0.2 to 0.4 eV narrower than the measured one"]}, "run_times": ["structure search with the learned potential PET-MAD, 4 runs (82 to 172 atoms): 510 to 638 s each on 16 vCPUs (AMD EPYC, Intel Xeon).", "r²SCAN relaxation in our DFT code, 4 runs (82 to 172 atoms): 170 to 646 s each on 16 vCPUs (AMD EPYC, Intel Xeon).", "r²SCAN single point in our DFT code (82 atoms): 219 s on 16 vCPUs (AMD EPYC).", "r²SCAN single point in our DFT code (117 atoms): 129 s on 16 vCPUs (Intel Xeon).", "r²SCAN single point in our DFT code, 2 runs (169 to 172 atoms): 117 to 183 s each on 60 vCPUs (AMD EPYC, Intel Xeon)."]}